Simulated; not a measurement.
{"formula": "V2Pd9Zn", "space_group": "P4/mmm", "property": "Bader charges", "method": {"name": "r²SCAN, with Bader's analysis of the density", "program": "our DFT code", "known_error": "In our tests on over 100 crystals, our DFT code's and VASP's mean charges of an element differed by 0.01 e in the median, and by about 0.3 e at most, in perchlorates, where our DFT code's match a calculation with all the electrons."}, "notes": ["Sites are numbered by element in the order of the structure's list, and are given only where an element's atoms differ by 0.05 e or more.", "A Bader charge is not an oxidation state: in a salt it's usually smaller, and in an alloy it also counts how the atoms share the space.", "Our own script averages the atoms' charges, and gives any maximum of the density on a bond between two like atoms of a non-metal or metalloid to those atoms.", "Electrons between the atoms, as in an electride, count as an atom's unless the density has a maximum there.", "The remaining notes are on the crystal's structure and ground state.", "r²SCAN can give a metal moments that are too large, or that the real one lacks, and can choose the wrong order."], "structure": {"cell": {"a": 3.858, "c": 11.705}, "sites": [["V", "2g", 0, 0, 0.3274], ["Pd", "1c", 0.5, 0.5, 0], ["Pd", "2e", 0, 0.5, 0.5], ["Pd", "2h", 0.5, 0.5, 0.3353], ["Pd", "4i", 0, 0.5, 0.1703], ["Zn", "1a", 0, 0, 0]], "relaxed_in": "r²SCAN", "starting_structure": "a calculated one from the Alexandria database"}, "values": {"mean_charges_e": {"V": 1.3, "Pd": -0.35, "Zn": 0.53}, "charges_of_unlike_sites_e": {"Pd1": -0.24, "Pd2": -0.4, "Pd3": -0.4, "Pd4": -0.32}, "mean_basin_volumes_Å3": {"V": 10.0, "Pd": 15.9, "Zn": 11.5}}, "ground_state": {"method": "r²SCAN", "program": "our DFT code", "energy_above_hull_meV_per_atom": 2, "magnetic_order": "antiferromagnetic"}, "run_times": {"this_property": ["Our DFT code, r²SCAN single point with Bader charges (24 atoms, 294 k-points, spin-polarised): 96 s on 16 vCPUs (AMD EPYC)."]}}